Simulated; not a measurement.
{"material": "amorphous SiO₂/largely crystalline HfO₂ with an oxide layer of Te, at 10.9×10¹⁴ cations/cm²", "family": "thinner and thicker dipole layers between amorphous silica and largely crystalline hafnia", "design": {"dopant": "Te", "codopant": null, "share": 50, "cations": 12}, "added_cations_1e14_per_cm2": {"Te": 10.88}, "method": "Learned potentials made this structure. NEP89 quenched the two films, and PET-MAD relaxed them, and then, with every mass set to 25 u, melted the middle of the stack at 5000 K, held it at 3200 K for 4.5 ps, cooled it to 1400 K in 9 ps and then to 100 K, and relaxed it. r²SCAN at 500 eV (PAW, Γ point, dipole correction) then relaxed it for up to 12 steps, towards 0.12 eV/Å. Atoms tagged 0 stayed where the potentials put them, and those tagged 2 moved as one body. The undoped stacks' and crystalline oxides' values were calculated beforehand in the DFT code, with the same PAW files. A threshold shift is the vacuum step of a blank, which is the same stack with a layer of HfO₂, less this stack's. The blank's layer has as many cations as this one. What HSE06 adds to the blank is taken from a blank with eight. No cell was tested for whether bonds still join the silica to the hafnia.", "check_against_measurements": "At this dose the method failed its check. With La, Al and Y, mean shifts from the blank were 0.37 V off, where predicting no shift gives 0.29, though the three came out in the measured order. From the stack with no layer, which wasn't the check's zero, they were 0.20 V off. The measured values were interpolated or scaled from other doses, and the other elements and quantities are unchecked at this one. No measured shift was compared for Te.", "limits": "There is no silicon channel, gate metal or fixed charge, and the layer was put at the interface by hand. The potentials have no explicit long-range electrostatics. PET-MAD's energies favour large dipoles more than r²SCAN's do, so it probably exaggerates differences between layers. The slab's free faces can set its gap. The melt's height is fixed by an assumed volume for each oxide, which the added thickness mostly repeats.", "note": "This is one small glass. Its step scatters from glass to glass by 0.6 to 1.2 V, depending on the layer, so only the mean of many is a prediction. A state's shares are as the DFT code divides it among the atoms, and another division would give other shares.", "zero_of_the_shifts": "The blank only adds HfO₂ to HfO₂, which should shift nothing, yet its vacuum step lies 0.41 ± 0.05 V from that of the stack with no layer, for an unknown cause. So the zero of these shifts is unsure by about that much, and those from the blank were mostly more negative than the measured ones.", "threshold_shift_of_all_cells_V": {"mean": -0.941, "standard_error": 0.08, "cells": 128, "mean_from_the_stack_with_no_layer": -0.531}, "r2SCAN": {"vacuum_step_hafnia_less_silica_eV": -1.03, "slab_gap_eV": 2.634, "highest_filled_state_shares": {"O": 0.77, "Si": 0.0, "Hf": 0.02, "Te": 0.21}, "lowest_empty_state_shares": {"O": 0.41, "Si": 0.0, "Hf": 0.04, "Te": 0.55}, "threshold_shift_V": 0.936, "largest_force_left_eV_per_angstrom": 0.119, "dopants": {"Te": {"effective_coordination_number": 3.14, "oxygen_bond_angstrom": 1.919, "share_of_its_oxygens_on_Si": 0.13, "share_of_its_oxygens_on_Hf": 0.42}}, "Si_O_Si_bridges": 46, "oxygens_on_one_Si": 4, "O_O_bonds": 0}, "HSE06_on_that_structure": {"vacuum_step_hafnia_less_silica_eV": -1.078, "slab_gap_eV": 3.453}, "structure_from_the_learned_potentials": {"cell_angstrom": [10.5, 10.5, 32.0], "elements": "O O O O Si O O Si O O O Si O O Si O O Si O O O O O O O O O O Si O Si O Si O O Si O Si O O O O Si O Si O O Si O O Si Si Si O O Si O O O O O Si Si O Si Si O Si Si Si O O O O O O O O O O O Hf Hf O Hf Hf O O O O O O O O O O O O O Hf O Hf O Hf O O O Hf O O O O Hf O O O O O Hf O Hf O Hf Hf Hf Hf Hf Hf Hf Hf O O O Hf Hf O O Hf O O O Hf O Hf O O Te O Te O O Te Te O O Te O O O O Te O O Te Te O O O O O Te Te Te O O O O Te O O", "tags": "101111010100111100110011010010011000100010010101010101110000000101001001112111112221212111222121222222121211122211112212112111112122122222221112111111111111111111111111111111111111", "positions_angstrom": [[1.079, 2.022, 9.876], [8.316, 8.392, 5.531], [4.64, 3.871, 11.822], [1.274, 0.152, 12.227], [1.31, 1.636, 12.907], [8.611, 4.978, 12.745], [6.318, 6.711, 5.352], [4.17, 2.292, 11.874], [1.421, 1.264, 5.606], [6.58, 0.664, 10.279], [6.534, 1.057, 6.031], [5.37, 5.598, 6.044], [4.638, 9.319, 10.439], [4.379, 5.028, 9.571], [8.637, 8.732, 11.527], [0.132, 2.535, 12.215], [9.181, 1.003, 5.672], [1.27, 0.757, 8.903], [8.032, 10.065, 12.233], [9.158, 1.161, 10.5], [0.269, 9.429, 5.807], [5.67, 9.144, 5.839], [7.965, 7.431, 12.182], [3.323, 7.427, 9.226], [2.613, 5.385, 7.647], [6.616, 5.382, 11.086], [7.86, 4.992, 8.208], [8.038, 2.604, 7.389], [5.013, 5.254, 11.035], [3.978, 0.631, 5.807], [2.709, 4.539, 6.263], [9.028, 6.075, 10.251], [3.734, 7.988, 10.7], [3.137, 3.019, 6.56], [5.168, 0.045, 8.104], [8.206, 8.943, 8.431], [1.252, 9.872, 9.722], [0.126, 0.5, 6.19], [1.202, 4.577, 5.67], [2.591, 0.856, 7.976], [2.719, 2.314, 12.549], [9.595, 8.329, 7.852], [6.825, 8.054, 6.113], [4.43, 6.733, 11.513], [2.78, 1.459, 6.475], [4.192, 1.448, 10.452], [8.992, 4.563, 5.869], [8.062, 5.925, 11.566], [10.44, 6.802, 5.878], [5.176, 1.547, 12.95], [10.389, 5.257, 6.351], [1.147, 9.388, 11.261], [3.793, 6.082, 8.488], [10.249, 8.652, 11.6], [9.512, 3.65, 9.963], [7.786, 0.891, 11.316], [3.939, 5.173, 5.375], [8.042, 10.459, 7.866], [7.034, 8.044, 7.742], [0.086, 0.824, 7.802], [4.993, 6.322, 7.444], [9.786, 8.22, 6.237], [7.77, 4.099, 6.859], [8.141, 8.854, 10.002], [9.235, 4.966, 9.078], [5.102, 0.238, 9.754], [6.305, 4.276, 6.2], [5.329, 0.082, 6.481], [10.206, 2.399, 10.661], [7.97, 1.132, 6.754], [10.423, 5.112, 7.986], [2.364, 8.343, 11.504], [8.993, 3.946, 19.195], [9.882, 3.411, 22.925], [5.799, 7.069, 26.594], [10.009, 7.013, 22.984], [4.702, 3.652, 22.811], [7.19, 3.582, 22.789], [4.728, 0.022, 22.984], [2.075, 7.107, 22.748], [8.562, 1.818, 24.831], [1.842, 8.815, 26.22], [4.428, 0.066, 25.121], [4.837, 3.302, 19.161], [9.675, 3.568, 25.121], [6.111, 5.377, 22.533], [5.84, 5.312, 24.638], [1.266, 6.771, 17.918], [8.38, 8.791, 14.998], [7.254, 7.059, 22.884], [8.241, 7.064, 26.646], [2.989, 0.066, 26.644], [3.313, 5.316, 24.832], [3.912, 0.368, 19.073], [0.548, 7.068, 26.592], [3.71, 9.317, 13.976], [5.799, 3.565, 26.596], [0.591, 8.814, 24.635], [2.989, 3.565, 26.648], [1.841, 5.315, 26.22], [8.24, 0.065, 26.644], [7.094, 8.814, 26.221], [2.243, 8.867, 20.846], [1.842, 1.813, 26.22], [1.924, 3.589, 22.562], [0.59, 5.316, 24.634], [2.052, 0.127, 22.715], [0.947, 8.863, 22.538], [4.707, 7.041, 22.933], [3.312, 1.817, 24.832], [8.564, 8.815, 24.831], [8.561, 5.317, 24.83], [8.721, 7.094, 21.37], [5.193, 1.799, 16.766], [7.517, 5.364, 21.036], [3.736, 7.396, 19.014], [8.24, 3.567, 26.648], [5.84, 1.808, 24.638], [3.444, 7.143, 21.164], [0.589, 1.807, 24.636], [0.219, 5.472, 19.11], [4.766, 8.813, 21.06], [7.092, 1.814, 26.222], [6.107, 8.776, 22.563], [3.56, 10.466, 21.215], [0.975, 5.377, 22.49], [0.889, 1.861, 22.569], [8.603, 3.614, 21.282], [4.427, 3.567, 25.124], [6.201, 1.779, 22.584], [2.989, 7.065, 26.646], [5.84, 8.813, 24.638], [2.103, 1.522, 20.667], [9.678, 0.066, 25.119], [7.092, 5.315, 26.222], [3.312, 8.816, 24.831], [0.549, 3.568, 26.59], [4.427, 7.068, 25.121], [5.8, 0.067, 26.594], [0.548, 0.066, 26.592], [9.964, 0.204, 22.939], [8.662, 10.448, 21.291], [10.134, 1.829, 20.749], [9.678, 7.066, 25.119], [7.249, 5.16, 17.105], [1.018, 1.366, 14.477], [6.633, 2.391, 13.924], [6.082, 7.389, 15.978], [5.888, 6.462, 17.594], [7.616, 1.795, 21.027], [7.065, 9.818, 17.17], [8.562, 3.735, 17.257], [2.34, 8.286, 18.152], [9.378, 7.064, 19.336], [8.75, 10.115, 19.185], [9.465, 5.452, 14.492], [7.337, 0.913, 14.776], [7.634, 2.196, 12.295], [7.526, 8.753, 21.071], [10.027, 5.244, 21.088], [3.852, 3.594, 20.896], [3.232, 8.115, 16.448], [4.723, 5.411, 20.922], [2.645, 8.0, 14.558], [8.592, 8.655, 18.047], [1.89, 5.816, 20.568], [7.249, 0.028, 22.8], [0.677, 5.118, 14.083], [10.008, 4.93, 17.122], [6.929, 7.626, 18.661], [10.189, 10.382, 14.882], [0.872, 1.763, 19.24], [6.666, 9.388, 15.362], [0.884, 8.802, 14.826], [8.667, 3.772, 15.147], [1.238, 3.555, 19.013], [10.212, 0.063, 16.692], [5.418, 1.468, 18.54], [4.725, 1.767, 21.189], [10.023, 8.847, 21.202]]}, "structure_after_r2SCAN": {"cell_angstrom": [10.5, 10.5, 32.0], "elements": "O O O O Si O O Si O O O Si O O Si O O Si O O O O O O O O O O Si O Si O Si O O Si O Si O O O O Si O Si O O Si O O Si Si Si O O Si O O O O O Si Si O Si Si O Si Si Si O O O O O O O O O O O Hf Hf O Hf Hf O O O O O O O O O O O O O Hf O Hf O Hf O O O Hf O O O O Hf O O O O O Hf O Hf O Hf Hf Hf Hf Hf Hf Hf Hf O O O Hf Hf O O Hf O O O Hf O Hf O O Te O Te O O Te Te O O Te O O O O Te O O Te Te O O O O O Te Te Te O O O O Te O O", "tags": "101111010100111100110011010010011000100010010101010101110000000101001001112111112221212111222121222222121211122211112212112111112122122222221112111111111111111111111111111111111111", "positions_angstrom": [[1.068, 2.025, 9.868], [8.316, 8.392, 5.531], [4.716, 3.892, 11.809], [1.361, 0.2, 12.187], [1.363, 1.684, 12.877], [8.717, 5.0, 12.657], [6.318, 6.711, 5.352], [4.192, 2.333, 11.849], [1.421, 1.264, 5.606], [6.589, 0.662, 10.258], [6.534, 1.057, 6.031], [5.37, 5.598, 6.044], [4.63, 9.34, 10.43], [4.394, 5.036, 9.569], [8.641, 8.772, 11.532], [0.13, 2.534, 12.222], [9.181, 1.003, 5.672], [1.27, 0.757, 8.903], [8.008, 10.094, 12.228], [9.152, 1.179, 10.514], [0.269, 9.429, 5.807], [5.67, 9.144, 5.839], [7.982, 7.455, 12.169], [3.335, 7.431, 9.223], [2.613, 5.385, 7.647], [6.652, 5.422, 11.06], [7.86, 4.992, 8.208], [8.038, 2.604, 7.389], [5.052, 5.279, 11.019], [3.978, 0.631, 5.807], [2.709, 4.539, 6.263], [9.049, 6.117, 10.206], [3.744, 8.001, 10.694], [3.137, 3.019, 6.56], [5.168, 0.045, 8.104], [8.206, 8.943, 8.431], [1.256, 9.869, 9.711], [0.126, 0.5, 6.19], [1.202, 4.577, 5.67], [2.591, 0.856, 7.976], [2.723, 2.422, 12.468], [9.595, 8.329, 7.852], [6.825, 8.054, 6.113], [4.455, 6.752, 11.502], [2.78, 1.459, 6.475], [4.216, 1.478, 10.435], [8.992, 4.563, 5.869], [8.101, 5.961, 11.532], [10.44, 6.802, 5.878], [5.131, 1.561, 12.962], [10.389, 5.257, 6.351], [1.167, 9.413, 11.261], [3.793, 6.082, 8.488], [10.253, 8.721, 11.623], [9.507, 3.66, 9.971], [7.769, 0.926, 11.317], [3.939, 5.173, 5.375], [8.042, 10.459, 7.866], [7.034, 8.044, 7.742], [0.086, 0.824, 7.802], [4.993, 6.322, 7.444], [9.786, 8.22, 6.237], [7.77, 4.099, 6.859], [8.158, 8.869, 10.001], [9.235, 4.966, 9.078], [5.107, 0.253, 9.75], [6.305, 4.276, 6.2], [5.329, 0.082, 6.481], [10.205, 2.409, 10.669], [7.97, 1.132, 6.754], [10.423, 5.112, 7.986], [2.361, 8.336, 11.49], [9.103, 4.112, 19.021], [9.98, 3.567, 22.706], [5.898, 7.235, 26.372], [10.116, 7.177, 22.772], [4.798, 3.803, 22.587], [7.288, 3.74, 22.586], [4.828, 0.208, 22.744], [2.18, 7.274, 22.534], [8.661, 1.984, 24.609], [1.941, 8.98, 25.998], [4.527, 0.232, 24.899], [4.756, 3.442, 18.832], [9.775, 3.734, 24.899], [6.199, 5.526, 22.316], [5.939, 5.478, 24.416], [1.326, 6.971, 17.724], [8.572, 8.801, 14.847], [7.347, 7.215, 22.684], [8.34, 7.23, 26.424], [3.088, 0.231, 26.422], [3.412, 5.482, 24.61], [3.959, 0.521, 18.824], [0.648, 7.233, 26.37], [3.956, 9.194, 13.769], [5.898, 3.731, 26.374], [0.691, 8.98, 24.413], [3.089, 3.731, 26.426], [1.94, 5.481, 25.998], [8.34, 0.231, 26.422], [7.193, 8.98, 25.999], [2.334, 9.032, 20.624], [1.941, 1.979, 25.998], [2.013, 3.746, 22.345], [0.689, 5.482, 24.412], [2.159, 0.297, 22.487], [1.044, 9.03, 22.317], [4.806, 7.198, 22.696], [3.412, 1.983, 24.61], [8.663, 8.981, 24.609], [8.66, 5.482, 24.608], [8.805, 7.245, 21.186], [4.945, 1.918, 16.415], [7.608, 5.517, 20.836], [3.801, 7.532, 18.814], [8.34, 3.733, 26.426], [5.939, 1.973, 24.416], [3.543, 7.306, 20.943], [0.688, 1.972, 24.414], [0.328, 5.632, 18.923], [4.858, 8.984, 20.834], [7.192, 1.98, 26.0], [6.2, 8.938, 22.34], [3.661, 10.634, 20.981], [1.072, 5.542, 22.283], [0.983, 2.016, 22.354], [8.696, 3.772, 21.084], [4.526, 3.733, 24.902], [6.288, 1.946, 22.353], [3.089, 7.231, 26.424], [5.94, 8.979, 24.416], [2.19, 1.678, 20.425], [9.777, 0.232, 24.897], [7.192, 5.481, 26.0], [3.412, 8.981, 24.609], [0.648, 3.733, 26.368], [4.527, 7.233, 24.899], [5.899, 0.232, 26.372], [0.648, 0.232, 26.37], [10.061, 0.377, 22.706], [8.745, 10.599, 21.058], [10.233, 1.97, 20.503], [9.777, 7.232, 24.897], [7.162, 4.989, 17.047], [1.164, 1.381, 14.455], [6.582, 2.39, 13.93], [6.308, 7.297, 15.758], [5.979, 6.478, 17.403], [7.702, 1.96, 20.802], [7.089, 9.78, 16.922], [8.692, 3.805, 17.113], [2.448, 8.442, 17.938], [9.466, 7.223, 19.153], [8.795, 10.197, 18.955], [9.59, 5.488, 14.377], [7.332, 0.923, 14.722], [7.561, 2.23, 12.276], [7.609, 8.895, 20.857], [10.12, 5.412, 20.889], [3.934, 3.756, 20.641], [3.377, 8.188, 16.264], [4.825, 5.54, 20.68], [2.834, 7.958, 14.402], [8.675, 8.703, 17.866], [1.982, 5.974, 20.36], [7.347, 0.189, 22.569], [0.776, 5.064, 13.977], [10.031, 5.113, 16.944], [7.044, 7.607, 18.456], [10.391, 10.358, 14.812], [0.975, 1.933, 19.017], [6.817, 9.301, 15.12], [1.105, 8.838, 14.542], [8.762, 3.841, 15.04], [1.314, 3.723, 18.822], [10.514, -0.099, 16.618], [5.367, 1.651, 18.16], [4.832, 1.954, 20.922], [10.112, 9.005, 20.993]]}, "run_times": ["melt and quench of 2 cells with the learned potential PET-MAD, 64 runs (180 atoms): 2,871 to 10,060 s each on 4 vCPUs (AMD EPYC, Intel Xeon).", "r²SCAN relaxation, 128 runs (180 atoms): 181 to 1,734 s each on 16 vCPUs (AMD EPYC, Intel Xeon).", "HSE06 single point, 4 runs (180 atoms): 1,315 to 2,470 s each on 16 vCPUs (Intel Xeon)."]}